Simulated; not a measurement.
{"material": "amorphous Ta₁O₁.₈₂N₀.₄₅ on Ge", "family": "amorphous insulators on silicon, germanium and other cubic channels", "design": {"channel": "Ge", "host": "Ta", "guest": null, "share": 0.3, "nitrogen": 0.2}, "what": "one periodic stack of amorphous Ta₁O₁.₈₂N₀.₄₅ and Ge(001), with two interfaces", "formula": "Ta38Ge88N20O81", "method": "A stack is periodic, with two abrupt interfaces on Ge(001), and has no native oxide, interlayer, hydrogen or fixed charge. The insulator has just enough extra anions to take the electrons of the faces' cut bonds. The insulator was melted and quenched between the faces by the learned potential PET-MAD, with every mass set to 25 u, under restraints that keep the channel whole, its back bonds free of anions, the anions apart and the film unpolarised. Then r²SCAN relaxed it for up to about eight steps at one k-point, with the channel's inner planes held, and lined up the two sides by the potentials at their atoms. The insulator's edges are medians over 6 cells of the glass alone, which PET-MAD quenched and r²SCAN relaxed. They are from PBE0 with 1/ε∞ of exact exchange, in one snapshot of PET-MAD's zero-point and 300 K vibrations. The channel's edges are HSE06's at r²SCAN's lattice, with the valence edge raised as spin–orbit coupling raises r²SCAN's. The code is our DFT code, but for the channel's lattice and spin–orbit shift and the glass's ε∞, which are VASP's.", "check_against_measurements": {"summary": "This method failed its check, against internal photoemission from one group on 12 channels and photoemission from seven groups on silicon. Between channels, a change in the insulator's conduction edge over the channel's valence edge was 0.68 eV off (root mean square), where 0.5 was allowed and predicting no change gives 0.70. A change of insulator was 0.69 eV off for electrons, against 0.64, and 0.87 for holes, against 0.92. Without silica, both were about twice as far off as predicting no change. Against internal photoemission, the conduction edges of insulators other than silica lay 0.5 eV too low on silicon, on average, and 0.5 eV too high on germanium. Barriers for holes were 0.7 eV too high on average, and Al₂O₃'s and HfO₂'s on silicon 0.9 to 2.3 eV too high. Nine of the alloy channels weren't compared, SiGe among them. The channel's gap, which the barrier for electrons subtracts, is unchecked, as are the density, the permittivity and the bonds.", "properties": {}}, "caveats": ["The potential feels no long-range field, and it sets where the ions near the interface end up, and so the interface's dipole. Melting eight pairs again in r²SCAN moved their mean barriers by up to 0.7 eV, and the standard errors leave that out.", "A stack has a gap if r²SCAN gives it over 0.3 eV at its one k-point. The others are averaged in, and the mean is unsound if they are the majority.", "By our own rule, a cell is partly crystallised if its cations' strongest Bragg peak is over half a perfect crystal's. Glassy ones have 0.15 to 0.4 of it, and some lie between.", "The hybrid's gaps of these glasses can miss those of real films by about 2 eV either way. Silica's is 9.9 eV against a measured 8.9 (Afanas'ev and Stesmans, 2000)."], "this_stack": {"electron_barrier_ev": 1.525, "hole_barrier_ev": 2.031, "r2scan_gap_at_one_k_point_ev": 0.522}, "mean_of_all_stacks": {"electron_barrier_ev": 1.227, "hole_barrier_ev": 2.331, "percent_with_a_gap": 100.0}, "partly_crystallised": false, "strongest_bragg_peak_of_the_cations": 0.238, "mean_atom_of_the_channel_faces": {"bonds_to_insulator_anions": 1.938, "bonds_to_insulator_cations": 0.0, "bonds_along_the_face": 0.0, "share_with_under_four_bonds": 0.125}, "largest_force_left_ev_angstrom": 0.392, "quench_ps": 14.1, "structure_from_learned_potential": {"lattice_angstrom": [[11.361, 0.0, 0.0], [0.0, 11.361, 0.0], [0.0, 0.0, 32.356]], "sites_fractional": [["Ge", 0.0452, 0.0345, 0.4471], ["Ge", 0.2518, 0.254, 0.4556], ["Ge", 0.9782, 0.4733, 0.4465], ["Ge", 0.2756, 0.7597, 0.4373], ["Ge", 0.478, 0.9739, 0.4453], ["Ge", 0.7533, 0.2622, 0.4532], ["Ge", 0.5423, 0.5268, 0.4256], ["Ge", 0.7244, 0.7449, 0.4395], ["Ge", 0.1285, 0.3694, 0.4001], ["Ge", 0.3741, 0.1303, 0.4013], ["Ge", 0.1346, 0.8835, 0.3985], ["Ge", 0.3839, 0.6302, 0.3902], ["Ge", 0.6489, 0.3664, 0.3923], ["Ge", 0.879, 0.1351, 0.4034], ["Ge", 0.6181, 0.8817, 0.3941], ["Ge", 0.8812, 0.631, 0.4013], ["Ge", 0.0017, 0.2501, 0.3537], ["Ge", 0.2564, 0.0061, 0.3529], ["Ge", 0.004, 0.7558, 0.355], ["Ge", 0.2489, 0.4985, 0.3533], ["Ge", 0.5014, 0.251, 0.3536], ["Ge", 0.7569, 0.0056, 0.3548], ["Ge", 0.504, 0.7564, 0.3484], ["Ge", 0.7614, 0.5075, 0.3516], ["Ge", 0.125, 0.125, 0.3072], ["Ge", 0.375, 0.375, 0.3072], ["Ge", 0.125, 0.625, 0.3072], ["Ge", 0.375, 0.875, 0.3072], ["Ge", 0.625, 0.125, 0.3072], ["Ge", 0.875, 0.375, 0.3072], ["Ge", 0.625, 0.625, 0.3072], ["Ge", 0.875, 0.875, 0.3072], ["Ge", 0.0, 0.0, 0.2633], ["Ge", 0.25, 0.25, 0.2633], ["Ge", 0.0, 0.5, 0.2633], ["Ge", 0.25, 0.75, 0.2633], ["Ge", 0.5, 0.0, 0.2633], ["Ge", 0.75, 0.25, 0.2633], ["Ge", 0.5, 0.5, 0.2633], ["Ge", 0.75, 0.75, 0.2633], ["Ge", 0.125, 0.375, 0.2195], ["Ge", 0.375, 0.125, 0.2195], ["Ge", 0.125, 0.875, 0.2195], ["Ge", 0.375, 0.625, 0.2195], ["Ge", 0.625, 0.375, 0.2195], ["Ge", 0.875, 0.125, 0.2195], ["Ge", 0.625, 0.875, 0.2195], ["Ge", 0.875, 0.625, 0.2195], ["Ge", 0.0, 0.25, 0.1756], ["Ge", 0.25, 0.0, 0.1756], ["Ge", 0.0, 0.75, 0.1756], ["Ge", 0.25, 0.5, 0.1756], ["Ge", 0.5, 0.25, 0.1756], ["Ge", 0.75, 0.0, 0.1756], ["Ge", 0.5, 0.75, 0.1756], ["Ge", 0.75, 0.5, 0.1756], ["Ge", 0.125, 0.125, 0.1317], ["Ge", 0.375, 0.375, 0.1317], ["Ge", 0.125, 0.625, 0.1317], ["Ge", 0.375, 0.875, 0.1317], ["Ge", 0.625, 0.125, 0.1317], ["Ge", 0.875, 0.375, 0.1317], ["Ge", 0.625, 0.625, 0.1317], ["Ge", 0.875, 0.875, 0.1317], ["Ge", 0.9946, 0.0077, 0.0853], ["Ge", 0.245, 0.2522, 0.0879], ["Ge", 0.994, 0.5063, 0.0877], ["Ge", 0.2513, 0.7483, 0.0891], ["Ge", 0.5017, 0.0024, 0.0873], ["Ge", 0.7457, 0.2502, 0.084], ["Ge", 0.5032, 0.4992, 0.0839], ["Ge", 0.7446, 0.7512, 0.087], ["Ge", 0.1112, 0.3757, 0.0448], ["Ge", 0.3748, 0.1309, 0.0459], ["Ge", 0.1252, 0.8717, 0.0484], ["Ge", 0.3763, 0.6366, 0.0418], ["Ge", 0.6149, 0.3635, 0.036], ["Ge", 0.8655, 0.1278, 0.0357], ["Ge", 0.6182, 0.873, 0.0419], ["Ge", 0.865, 0.6237, 0.0426], ["Ge", 0.9713, 0.2887, 0.9938], ["Ge", 0.2577, 0.991, 0.0078], ["Ge", 0.9904, 0.7637, 0.004], ["Ge", 0.2712, 0.4757, 0.0091], ["Ge", 0.4489, 0.2654, 0.9912], ["Ge", 0.7676, 0.9605, 0.9951], ["Ge", 0.4661, 0.7836, 0.9936], ["Ge", 0.7528, 0.4898, 0.9963], ["O", 0.9086, 0.8905, 0.9916], ["Ta", 0.5619, 0.7412, 0.6027], ["O", 0.2327, 0.9702, 0.5626], ["Ta", 0.6542, 0.022, 0.6415], ["N", 0.138, 0.4268, 0.5709], ["Ta", 0.6026, 0.8647, 0.911], ["O", 0.4965, 0.0139, 0.6228], ["Ta", 0.6192, 0.7981, 0.7016], ["O", 0.8638, 0.0959, 0.7266], ["O", 0.5876, 0.3953, 0.8049], ["O", 0.2889, 0.4902, 0.6226], ["Ta", 0.7391, 0.0122, 0.7633], ["Ta", 0.1141, 0.0691, 0.5401], ["O", 0.4573, 0.4471, 0.4607], ["Ta", 0.1888, 0.5486, 0.5169], ["Ta", 0.8974, 0.2026, 0.84], ["Ta", 0.0287, 0.4256, 0.9052], ["O", 0.3667, 0.4686, 0.8152], ["N", 0.044, 0.2787, 0.9429], ["Ta", 0.0701, 0.798, 0.9026], ["O", 0.7693, 0.6993, 0.804], ["O", 0.998, 0.9603, 0.6688], ["O", 0.8045, 0.0655, 0.5207], ["O", 0.7254, 0.2634, 0.5749], ["Ta", 0.6734, 0.4283, 0.5727], ["O", 0.2372, 0.3892, 0.4893], ["O", 0.487, 0.237, 0.859], ["Ta", 0.9731, 0.3725, 0.5625], ["Ta", 0.6875, 0.9417, 0.5209], ["N", 0.6319, 0.8848, 0.7781], ["O", 0.1361, 0.374, 0.7515], ["O", 0.9953, 0.1178, 0.8779], ["Ta", 0.2621, 0.3135, 0.6017], ["O", 0.0975, 0.9502, 0.9159], ["N", 0.5677, 0.0005, 0.49], ["O", 0.2075, 0.6632, 0.4743], ["O", 0.1378, 0.5116, 0.8172], ["O", 0.7051, 0.0206, 0.5839], ["O", 0.323, 0.0047, 0.862], ["N", 0.3596, 0.389, 0.9785], ["Ta", 0.4143, 0.3833, 0.5119], ["N", 0.6819, 0.5235, 0.8663], ["Ta", 0.9649, 0.872, 0.8129], ["N", 0.9563, 0.7174, 0.6949], ["O", 0.3803, 0.2307, 0.4889], ["O", 0.566, 0.6453, 0.6642], ["O", 0.8749, 0.4063, 0.9749], ["O", 0.8693, 0.8751, 0.7602], ["Ta", 0.6039, 0.7568, 0.8132], ["Ta", 0.8179, 0.6273, 0.8591], ["O", 0.6076, 0.401, 0.6284], ["O", 0.6862, 0.96, 0.7027], ["O", 0.0082, 0.7302, 0.7864], ["O", 0.8935, 0.5266, 0.8212], ["Ta", 0.5705, 0.5821, 0.9099], ["O", 0.7227, 0.6871, 0.7235], ["O", 0.9935, 0.5117, 0.6257], ["O", 0.8008, 0.5008, 0.6702], ["Ta", 0.9619, 0.4666, 0.6856], ["O", 0.3568, 0.8952, 0.9806], ["O", 0.1124, 0.1298, 0.6982], ["N", 0.0029, 0.3469, 0.8564], ["O", 0.4006, 0.129, 0.712], ["O", 0.4637, 0.8181, 0.8427], ["O", 0.6109, 0.1674, 0.6727], ["O", 0.3723, 0.8623, 0.4617], ["O", 0.8545, 0.0373, 0.8126], ["Ta", 0.2673, 0.1393, 0.6774], ["O", 0.1761, 0.2116, 0.5594], ["O", 0.3959, 0.3277, 0.5713], ["O", 0.3341, 0.8976, 0.7761], ["O", 0.3886, 0.3415, 0.744], ["Ta", 0.8876, 0.6852, 0.7469], ["O", 0.4602, 0.7942, 0.7158], ["N", 0.6702, 0.7434, 0.8746], ["O", 0.9932, 0.0502, 0.5776], ["Ta", 0.1487, 0.5696, 0.6139], ["O", 0.407, 0.8022, 0.6042], ["O", 0.9189, 0.5537, 0.9016], ["N", 0.3013, 0.1384, 0.6186], ["O", 0.8235, 0.1025, 0.6389], ["O", 0.1183, 0.9168, 0.8219], ["Ta", 0.2481, 0.4211, 0.7147], ["O", 0.6126, 0.822, 0.5567], ["Ta", 0.6381, 0.4958, 0.6737], ["Ta", 0.5414, 0.2255, 0.7212], ["Ta", 0.0084, 0.4279, 0.795], ["Ta", 0.0784, 0.8169, 0.6788], ["O", 0.0479, 0.722, 0.954], ["Ta", 0.8401, 0.1412, 0.5731], ["Ta", 0.4173, 0.1257, 0.8916], ["O", 0.1501, 0.141, 0.475], ["O", 0.9311, 0.2751, 0.7875], ["O", 0.8522, 0.3876, 0.4554], ["N", 0.5167, 0.745, 0.9423], ["N", 0.6321, 0.1465, 0.7599], ["O", 0.1745, 0.0834, 0.9741], ["O", 0.5231, 0.6384, 0.7803], ["N", 0.287, 0.6947, 0.8054], ["N", 0.2579, 0.3101, 0.6688], ["N", 0.939, 0.5167, 0.7434], ["Ta", 0.4789, 0.4707, 0.7711], ["O", 0.2506, 0.1867, 0.8984], ["O", 0.531, 0.0063, 0.8913], ["Ta", 0.6218, 0.3544, 0.8621], ["O", 0.2561, 0.9494, 0.6607], ["O", 0.3505, 0.5323, 0.5312], ["O", 0.0343, 0.9744, 0.4973], ["O", 0.5816, 0.3997, 0.5271], ["O", 0.2111, 0.7464, 0.8768], ["O", 0.0263, 0.4955, 0.4991], ["O", 0.1515, 0.6515, 0.5612], ["Ta", 0.3268, 0.739, 0.7497], ["Ta", 0.3009, 0.8643, 0.8313], ["N", 0.7579, 0.2598, 0.8639], ["N", 0.7109, 0.9341, 0.9453], ["O", 0.1724, 0.5016, 0.8959], ["O", 0.6259, 0.6307, 0.4557], ["O", 0.5531, 0.4101, 0.9134], ["O", 0.1384, 0.735, 0.6341], ["O", 0.3438, 0.5639, 0.7321], ["O", 0.9455, 0.2707, 0.6053], ["O", 0.1896, 0.7809, 0.7222], ["O", 0.9424, 0.2415, 0.5292], ["O", 0.9561, 0.3039, 0.6864], ["O", 0.1336, 0.5189, 0.6843], ["O", 0.619, 0.5908, 0.5837], ["O", 0.8308, 0.4675, 0.5599], ["Ta", 0.1148, 0.1303, 0.9208], ["Ta", 0.3352, 0.9667, 0.6111], ["N", 0.6471, 0.8413, 0.6422], ["Ta", 0.9477, 0.1244, 0.6814], ["O", 0.6797, 0.5679, 0.9573], ["O", 0.4573, 0.174, 0.9464], ["N", 0.585, 0.4089, 0.7198], ["Ta", 0.2732, 0.5714, 0.8484], ["N", 0.9348, 0.7883, 0.8656], ["O", 0.418, 0.5883, 0.8827], ["O", 0.7586, 0.8274, 0.485]]}, "structure_after_r2scan": {"lattice_angstrom": [[11.361, 0.0, 0.0], [0.0, 11.361, 0.0], [0.0, 0.0, 32.356]], "sites_fractional": [["Ge", 0.0392, 0.0352, 0.4447], ["Ge", 0.2424, 0.2603, 0.4534], ["Ge", 0.9754, 0.4761, 0.4401], ["Ge", 0.2785, 0.7674, 0.4354], ["Ge", 0.4803, 0.9811, 0.4444], ["Ge", 0.7583, 0.265, 0.4569], ["Ge", 0.5381, 0.5203, 0.4272], ["Ge", 0.7201, 0.7413, 0.4399], ["Ge", 0.1273, 0.3726, 0.396], ["Ge", 0.3757, 0.134, 0.3992], ["Ge", 0.1304, 0.8839, 0.3975], ["Ge", 0.383, 0.6274, 0.3913], ["Ge", 0.649, 0.3635, 0.3945], ["Ge", 0.8729, 0.1358, 0.4036], ["Ge", 0.6197, 0.8831, 0.3934], ["Ge", 0.8743, 0.6309, 0.3976], ["Ge", 0.9991, 0.2459, 0.3534], ["Ge", 0.2561, 0.0064, 0.3527], ["Ge", 0.0025, 0.7552, 0.3537], ["Ge", 0.2504, 0.5, 0.3518], ["Ge", 0.5033, 0.2536, 0.353], ["Ge", 0.7578, 0.0062, 0.3541], ["Ge", 0.5028, 0.7552, 0.3494], ["Ge", 0.7545, 0.5031, 0.3513], ["Ge", 0.125, 0.125, 0.3072], ["Ge", 0.375, 0.375, 0.3072], ["Ge", 0.125, 0.625, 0.3072], ["Ge", 0.375, 0.875, 0.3072], ["Ge", 0.625, 0.125, 0.3072], ["Ge", 0.875, 0.375, 0.3072], ["Ge", 0.625, 0.625, 0.3072], ["Ge", 0.875, 0.875, 0.3072], ["Ge", 0.0, 0.0, 0.2633], ["Ge", 0.25, 0.25, 0.2633], ["Ge", 0.0, 0.5, 0.2633], ["Ge", 0.25, 0.75, 0.2633], ["Ge", 0.5, 0.0, 0.2633], ["Ge", 0.75, 0.25, 0.2633], ["Ge", 0.5, 0.5, 0.2633], ["Ge", 0.75, 0.75, 0.2633], ["Ge", 0.125, 0.375, 0.2195], ["Ge", 0.375, 0.125, 0.2195], ["Ge", 0.125, 0.875, 0.2195], ["Ge", 0.375, 0.625, 0.2195], ["Ge", 0.625, 0.375, 0.2195], ["Ge", 0.875, 0.125, 0.2195], ["Ge", 0.625, 0.875, 0.2195], ["Ge", 0.875, 0.625, 0.2195], ["Ge", 0.0, 0.25, 0.1756], ["Ge", 0.25, 0.0, 0.1756], ["Ge", 0.0, 0.75, 0.1756], ["Ge", 0.25, 0.5, 0.1756], ["Ge", 0.5, 0.25, 0.1756], ["Ge", 0.75, 0.0, 0.1756], ["Ge", 0.5, 0.75, 0.1756], ["Ge", 0.75, 0.5, 0.1756], ["Ge", 0.125, 0.125, 0.1317], ["Ge", 0.375, 0.375, 0.1317], ["Ge", 0.125, 0.625, 0.1317], ["Ge", 0.375, 0.875, 0.1317], ["Ge", 0.625, 0.125, 0.1317], ["Ge", 0.875, 0.375, 0.1317], ["Ge", 0.625, 0.625, 0.1317], ["Ge", 0.875, 0.875, 0.1317], ["Ge", 0.995, 0.006, 0.0856], ["Ge", 0.2453, 0.2518, 0.0883], ["Ge", 0.9954, 0.5039, 0.0879], ["Ge", 0.2505, 0.7492, 0.0898], ["Ge", 0.5021, 0.0018, 0.0877], ["Ge", 0.7464, 0.2485, 0.0847], ["Ge", 0.5035, 0.4979, 0.0841], ["Ge", 0.7448, 0.7496, 0.0872], ["Ge", 0.1122, 0.3731, 0.0444], ["Ge", 0.373, 0.1282, 0.0463], ["Ge", 0.1243, 0.8702, 0.0478], ["Ge", 0.374, 0.6348, 0.043], ["Ge", 0.6169, 0.361, 0.0362], ["Ge", 0.8637, 0.1238, 0.0363], ["Ge", 0.6173, 0.8707, 0.0426], ["Ge", 0.8649, 0.6207, 0.0427], ["Ge", 0.9702, 0.282, 0.9957], ["Ge", 0.2604, 0.9858, 0.0081], ["Ge", 0.9859, 0.7629, 0.0049], ["Ge", 0.2727, 0.4745, 0.009], ["Ge", 0.4501, 0.2622, 0.9928], ["Ge", 0.7636, 0.9569, 0.9956], ["Ge", 0.4666, 0.7779, 0.9955], ["Ge", 0.7557, 0.4852, 0.9964], ["O", 0.9056, 0.8897, 0.9918], ["Ta", 0.5503, 0.7255, 0.6061], ["O", 0.218, 0.9381, 0.5662], ["Ta", 0.6342, 0.0071, 0.6443], ["N", 0.1117, 0.3864, 0.5788], ["Ta", 0.5945, 0.8561, 0.9121], ["O", 0.4727, 0.9978, 0.6264], ["Ta", 0.6035, 0.7855, 0.7064], ["O", 0.8457, 0.083, 0.7239], ["O", 0.5742, 0.381, 0.807], ["O", 0.2746, 0.4685, 0.6228], ["Ta", 0.7302, 0.0028, 0.7625], ["Ta", 0.101, 0.0404, 0.545], ["O", 0.4649, 0.4458, 0.4667], ["Ta", 0.1888, 0.5565, 0.5116], ["Ta", 0.8863, 0.192, 0.8432], ["Ta", 0.0155, 0.4167, 0.9096], ["O", 0.3505, 0.454, 0.8181], ["N", 0.0394, 0.2645, 0.9451], ["Ta", 0.0599, 0.7886, 0.904], ["O", 0.763, 0.6919, 0.8056], ["O", 0.9905, 0.9471, 0.6683], ["O", 0.7992, 0.0403, 0.5256], ["O", 0.7329, 0.2509, 0.5871], ["Ta", 0.6656, 0.4117, 0.5793], ["O", 0.2312, 0.3942, 0.4877], ["O", 0.479, 0.2255, 0.8601], ["Ta", 0.9498, 0.3434, 0.5842], ["Ta", 0.6727, 0.9275, 0.5236], ["N", 0.6227, 0.8651, 0.7748], ["O", 0.1219, 0.3646, 0.7541], ["O", 0.9829, 0.1038, 0.88], ["Ta", 0.2468, 0.2862, 0.6031], ["O", 0.0864, 0.9395, 0.9181], ["N", 0.5616, 0.9969, 0.4913], ["O", 0.2321, 0.6849, 0.4795], ["O", 0.1218, 0.5032, 0.8211], ["O", 0.6744, 0.0117, 0.5847], ["O", 0.3123, 0.99, 0.8653], ["N", 0.3884, 0.4051, 0.9847], ["Ta", 0.4073, 0.3754, 0.5149], ["N", 0.6658, 0.5179, 0.8672], ["Ta", 0.9516, 0.8621, 0.815], ["N", 0.9426, 0.7047, 0.6951], ["O", 0.3669, 0.2301, 0.487], ["O", 0.5507, 0.6335, 0.6677], ["O", 0.881, 0.4037, 0.9739], ["O", 0.8594, 0.8646, 0.7604], ["Ta", 0.5953, 0.7447, 0.814], ["Ta", 0.8074, 0.6181, 0.861], ["O", 0.5943, 0.3878, 0.634], ["O", 0.6687, 0.9486, 0.7041], ["O", 0.9974, 0.7217, 0.7879], ["O", 0.8731, 0.5077, 0.8247], ["Ta", 0.5593, 0.5723, 0.9127], ["O", 0.7106, 0.6704, 0.7243], ["O", 0.9733, 0.4788, 0.6309], ["O", 0.789, 0.4811, 0.6763], ["Ta", 0.9499, 0.451, 0.6933], ["O", 0.3615, 0.8916, 0.9816], ["O", 0.0968, 0.1132, 0.702], ["N", 0.9904, 0.336, 0.8608], ["O", 0.3867, 0.1132, 0.7158], ["O", 0.4562, 0.8109, 0.8424], ["O", 0.5929, 0.1541, 0.6751], ["O", 0.3722, 0.8733, 0.4577], ["O", 0.8406, 0.0276, 0.8129], ["Ta", 0.2518, 0.124, 0.6816], ["O", 0.1726, 0.1813, 0.5573], ["O", 0.3781, 0.3055, 0.5717], ["O", 0.3119, 0.8844, 0.7778], ["O", 0.3732, 0.3265, 0.747], ["Ta", 0.8758, 0.6813, 0.748], ["O", 0.4422, 0.7784, 0.7187], ["N", 0.6617, 0.737, 0.8752], ["O", 0.9791, 0.0182, 0.5814], ["Ta", 0.1318, 0.5404, 0.6166], ["O", 0.3934, 0.7811, 0.6076], ["O", 0.9077, 0.5465, 0.9033], ["N", 0.2731, 0.1149, 0.6226], ["O", 0.8033, 0.0619, 0.6407], ["O", 0.1046, 0.9035, 0.8258], ["Ta", 0.2361, 0.4064, 0.7178], ["O", 0.5995, 0.8055, 0.5593], ["Ta", 0.626, 0.4858, 0.6784], ["Ta", 0.5256, 0.2122, 0.724], ["Ta", 0.9944, 0.4182, 0.7991], ["Ta", 0.0669, 0.8014, 0.6776], ["O", 0.0392, 0.7127, 0.9553], ["Ta", 0.8264, 0.1105, 0.579], ["Ta", 0.4062, 0.1177, 0.8932], ["O", 0.1405, 0.1457, 0.4663], ["O", 0.921, 0.2637, 0.7912], ["O", 0.8721, 0.3774, 0.4596], ["N", 0.5113, 0.7344, 0.9438], ["N", 0.6193, 0.1326, 0.7621], ["O", 0.1826, 0.0736, 0.9718], ["O", 0.517, 0.6213, 0.7831], ["N", 0.2776, 0.6815, 0.8081], ["N", 0.2474, 0.2921, 0.6718], ["N", 0.9281, 0.5118, 0.7489], ["Ta", 0.4646, 0.4578, 0.7743], ["O", 0.2386, 0.1809, 0.8959], ["O", 0.5209, 0.9991, 0.8942], ["Ta", 0.6112, 0.3448, 0.8642], ["O", 0.2398, 0.9227, 0.665], ["O", 0.3424, 0.5199, 0.5348], ["O", 0.0352, 0.9736, 0.4954], ["O", 0.5733, 0.3769, 0.5344], ["O", 0.2024, 0.7366, 0.8787], ["O", 0.0392, 0.5326, 0.4854], ["O", 0.1343, 0.6144, 0.5622], ["Ta", 0.3075, 0.7275, 0.7513], ["Ta", 0.2907, 0.8516, 0.8339], ["N", 0.7463, 0.2496, 0.8669], ["N", 0.7021, 0.9252, 0.9466], ["O", 0.1595, 0.4916, 0.8996], ["O", 0.6218, 0.6284, 0.4547], ["O", 0.5456, 0.4007, 0.9157], ["O", 0.1204, 0.7095, 0.6339], ["O", 0.3288, 0.5502, 0.7351], ["O", 0.9481, 0.2172, 0.6239], ["O", 0.1706, 0.7609, 0.723], ["O", 0.9283, 0.2236, 0.5446], ["O", 0.9418, 0.2912, 0.6966], ["O", 0.1218, 0.5015, 0.6855], ["O", 0.6148, 0.5749, 0.5891], ["O", 0.824, 0.4505, 0.5666], ["Ta", 0.1086, 0.1198, 0.9211], ["Ta", 0.3176, 0.9406, 0.6155], ["N", 0.6293, 0.8287, 0.6458], ["Ta", 0.9388, 0.1135, 0.6793], ["O", 0.6772, 0.5594, 0.9577], ["O", 0.4436, 0.1732, 0.947], ["N", 0.5682, 0.3962, 0.7232], ["Ta", 0.2614, 0.56, 0.8516], ["N", 0.9217, 0.7777, 0.8674], ["O", 0.4049, 0.5769, 0.8855], ["O", 0.747, 0.8176, 0.4869]]}, "definitions": "The barrier for holes is the channel's valence edge less the insulator's, and that for electrons is the insulator's conduction edge less the channel's. By our own rule, the glass's valence edge passes over one filled level for every 20 anions, which in oxides usually puts it 0.2 to 0.7 eV under the highest, and with nitrogen can put it further. Its conduction edge passes over up to as many empty levels that are spread over fewer than ten atoms.", "run_times": ["r²SCAN and HSE06 on the channel's crystal in our DFT code (8 atoms): 44 s on 16 vCPUs (Intel Xeon).", "melt, quench and vibrations of the glass with PET-MAD, 6 runs (98 atoms): 875 to 1,927 s each on 4 vCPUs (AMD EPYC, Intel Xeon).", "r²SCAN relaxation of the glass in our DFT code, 6 runs (98 atoms): 231 to 606 s each on 16 vCPUs (AMD EPYC, Intel Xeon).", "levels of the glass in our DFT code, once with HSE06 and twice with dielectric-dependent PBE0, 6 runs (98 atoms): 158 to 317 s each on 16 vCPUs (AMD EPYC).", "melt and quench of the insulator on the channel with PET-MAD, 10 runs (227 atoms): 676 to 1,811 s each on 16 vCPUs (AMD EPYC, Intel Xeon).", "r²SCAN relaxation of the stack in our DFT code, 10 runs (227 atoms): 217 to 669 s each on 16 vCPUs (AMD EPYC, Intel Xeon)."]}